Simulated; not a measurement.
{"formula": "RhI2Br", "space_group": "C2/m", "property": "effective masses", "method": {"name": "r²SCAN+rVV10 without spin–orbit coupling or phonons, as the bare bands' conductivity masses, averaged over each edge's carriers at 300 K", "program": "The DFT code and BoltzTraP2 26.3.1", "known_error": "We have no test on the edges of a gap that may lie between d levels, whose masses depend strongly on the functional."}, "notes": ["The layers lie in the ab plane.", "A carrier's mass is the harmonic mean over directions.", "The distance to the next band is the least at one k-point, among the states within 0.1 eV of the edge.", "Spin–orbit coupling on its heavy atoms can change the masses markedly.", "Coordinates of k are in the reciprocal axes of the conventional cell."], "caution": "The crystal's structure or ground state is in some doubt; see the notes after the results.", "values": {"electron_mass_mₑ": 1.0, "electron_masses_by_direction_mₑ": {"at 3° from [101]": 0.59, "along b": 1.1, "at 3° from [10−1]": 3.0}, "electron_mass_within_layers_mₑ": 1.2, "electron_density_of_states_mass_mₑ": 1.7, "effective_density_of_conduction_states_at_300_K_per_cm3": 5.3e+19, "conduction_bottom_at": "near k = (0.11, 1, 0.39)", "distance_to_the_next_conduction_band_eV": 0.19, "hole_mass_mₑ": 2.3, "hole_masses_by_direction_mₑ": {"along b": 1.8, "along c": 2.4, "normal to the bc plane": 3.1}, "hole_mass_within_layers_mₑ": 2.2, "hole_density_of_states_mass_mₑ": 3.4, "effective_density_of_valence_states_at_300_K_per_cm3": 1.6e+20, "valence_top_at": "near k = (0.26, 1, −0.21)", "distance_to_the_next_valence_band_eV": 0.15}, "structure": {"cell": {"a": 6.719, "b": 11.364, "c": 6.748, "beta": 108.17}, "sites": [["Rh", "4g", 0, 0.1636, 0], ["I", "8j", 0.2451, 0.3255, 0.2326], ["Br", "4i", 0.2108, 0, 0.2241]], "relaxed_in": "r²SCAN+rVV10", "starting_structure": "a calculated one, made by putting other elements into a structure from the Materials Project or the Crystallography Open Database and relaxing it with the learned potential PET-OMat"}, "ground_state": {"method": "r²SCAN+rVV10", "program": "dft", "energy_above_hull_meV_per_atom": 4, "magnetic_order": "none"}, "notes_on_the_results": {"notes": ["The remaining notes are on the crystal's structure and ground state.", "In our tests on compounds of Rh, Ir, Pd, Pt or Au with oxygen or a halogen, so narrow a gap in r²SCAN+rVV10 was typically 45 to 65% narrower than HSE06's, which may itself be too wide."]}, "run_times": {"this_property": ["r²SCAN+rVV10 single point with band energies, 2 runs (8 atoms, 36 k-points): 11 s (bands at 2 k-points) and 37 s (bands at 67 k-points) on 4 vCPUs (Intel Xeon).", "r²SCAN+rVV10 single point with band energies, 4 runs (8 atoms, 36 k-points): from 8 s (bands at 283 k-points) to 25 s (bands at 320 k-points) on 16 vCPUs, summing to 66 s.", "BoltzTraP2, band interpolation and Boltzmann transport (8 atoms, 6 bands, 570 irreducible k-points): 12 s on 4 vCPUs (AMD EPYC).", "Together these used 22 vCPU-minutes."]}}